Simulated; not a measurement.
{"material": "VB₂ on α-Ga₂O₃(0001)", "family": "contacts to zinc oxide and gallium oxide", "design": {"semiconductor": "alpha-Ga2O3", "face": "(0001)", "contact": "VB2"}, "name": "VB₂ on α-Ga₂O₃(0001)", "semiconductor": "alpha-Ga2O3", "semiconductor_face": "(0001)", "contact": "VB2", "contact_structure": "relaxed from COD 2107290", "contact_space_group": "P6/mmm", "spin": "none, so any magnetic order is left out", "terminating_element": null, "segregated_element": null, "method": "Periodic cells of alternating semiconductor and contact, each with two interfaces and its own orientation of the contact, which takes the strain. The learned potential PET-MAD chose each cell's endings and arrangement. Our DFT code then relaxed all but the semiconductor's middle in r²SCAN (PAW, 480 eV). A barrier joins r²SCAN's Fermi level to the bulk's HSE06 band edges through the electrostatic potential in that middle, with spin–orbit coupling in the valence edge. It and the interface energy are means of the cell's two interfaces. The interface energy is against the bulk semiconductor and the strained contact, whose strain energy is the learned potential's, at the chemical potentials given, which are in the middle of any range that is left free, and against the pure element for any added atoms. That with no reservoir has each cell at the potentials that favour it least, of those that the two crystals allow. A relaxation has settled once its forces are under 0.12 eV/Å and the next step promises under 0.03 eV, or once they are under 0.35 eV/Å and two steps have gained under 0.03 eV.", "check_against_measurements": {"summary": "This method failed its comparison with measurements on such contacts. Against published electron barriers of 28 contacts on ZnO and β-Ga₂O₃, it was 0.57 eV off (root mean square), and 0.28 eV too low on average. The difference between two contacts was 0.75 eV off, which is worse than the 0.25 eV of predicting none, as it makes barriers vary with the metal far more than measured ones do. Compounds and interface energies are unchecked. That comparison came before the search was made to favour stoichiometric faces, and a rerun of most of its cases was still worse than predicting none. The calculated gaps of ZnO and β-Ga₂O₃ are only 2.50 and 4.19 eV, against a measured 3.35 (as quoted in Allen's thesis, University of Canterbury, 2008) and 4.88 (as quoted by Mock et al., Physical Review B 96, 245205, 2017), so hole barriers are probably too low. So these values are this method's, and aren't known to be a real contact's.", "properties": {}}, "notes": ["every interface is clean and at 0 K; the search lets the outer 3 to 4 Å of each crystal mix, which for a reactive metal can take up most or all of the contact, as that may be only 11 Å thick", "the search is short and can miss the lowest arrangement, and the barriers have no image lowering or band bending", "the k-mesh is shifted to leave out the zone's centre, so states at a band's very edge aren't sampled; a negative barrier means that the Fermi level lies in the band, and its size is rough", "VASP supplied the band edges' small steps from the k-mesh to the true extrema, and the spin–orbit shift", "in choosing the cells, any more or less O than a stoichiometric face has was priced at whichever end of the semiconductor's range of chemical potentials favours it least"], "caution": "Some of these results are doubtful; see the notes after them.", "electron_barrier_eV": 0.18, "hole_barrier_eV": 4.44, "hse06_band_gap_eV": 4.62, "interface_energy_J_per_m2": -0.6, "interface_energy_with_no_reservoir_J_per_m2": 2.19, "values_are": "means over the cells", "cells_without_a_result": 0, "barrier_standard_error_eV": 0.27, "barrier_standard_error_is": "from the 0.27 eV by which such a contact's cells usually scatter", "chemical_potentials_against_the_elements_eV": {"Ga": -2.59, "O": -1.72, "V": -1.16, "B": -0.58}, "cells": [{"contact_face": "(0001)", "contact_strains_percent": [-3.6, -3.6], "area_angstrom2": 43.0, "formula": "B48Ga36O60V28", "electron_barrier_eV": 0.18, "hole_barrier_eV": 4.44, "interface_energy_J_per_m2": -0.6, "rough_electron_barriers_at_the_semiconductors_upper_and_lower_faces_from_the_field_in_its_middle_eV": [0.32, 0.05], "k_mesh": [6, 4, 1], "largest_force_eV_per_angstrom": 0.114, "relaxation_settled": true, "thickest_mixed_layer_angstrom": 0.0, "contact_atoms": 76, "contact_atoms_over_3.6_angstrom_from_the_semiconductors": 42, "structure_from_the_learned_potential": {"lattice_angstrom": [[4.984, 0.0, 0.0], [0.0, 8.633, 0.0], [1.63, 2.881, 35.102]], "species": ["V", "V", "V", "V", "V", "V", "B", "B", "B", "B", "B", "B", "B", "B", "B", "B", "B", "B", "V", "V", "V", "V", "V", "O", "O", "O", "O", "O", "O", "Ga", "Ga", "Ga", "Ga", "O", "O", "O", "O", "O", "O", "Ga", "Ga", "Ga", "Ga", "O", "O", "O", "O", "O", "O", "Ga", "Ga", "Ga", "Ga", "O", "O", "O", "O", "O", "O", "Ga", "Ga", "Ga", "Ga", "O", "O", "O", "O", "O", "O", "Ga", "Ga", "Ga", "Ga", "O", "O", "O", "O", "O", "O", "Ga", "Ga", "Ga", "Ga", "O", "O", "O", "O", "O", "O", "Ga", "Ga", "Ga", "Ga", "O", "O", "O", "O", "O", "O", "Ga", "Ga", "Ga", "Ga", "O", "O", "O", "O", "O", "O", "Ga", "Ga", "Ga", "Ga", "O", "O", "O", "O", "O", "O", "V", "V", "V", "V", "V", "B", "B", "B", "B", "B", "B", "B", "B", "B", "B", "B", "B", "V", "V", "V", "V", "V", "V", "B", "B", "B", "B", "B", "B", "B", "B", "B", "B", "B", "B", "V", "V", "V", "V", "V", "V", "B", "B", "B", "B", "B", "B", "B", "B", "B", "B", "B", "B"], "cartesian_positions_angstrom": [[2.471, 4.32, -13.389], [4.966, 2.874, -13.388], [4.969, 5.766, -13.378], [2.475, 1.434, -13.371], [2.478, 7.206, -13.372], [4.974, 0.003, -13.369], [3.304, 2.875, -11.887], [4.137, 4.319, -11.882], [0.812, 4.316, -11.88], [3.307, 5.77, -11.878], [1.631, 2.866, -11.871], [1.64, 5.775, -11.866], [4.142, 1.441, -11.815], [4.147, 7.204, -11.804], [1.664, 0.004, -11.795], [3.351, 0.002, -11.774], [0.796, 1.402, -11.772], [0.808, 7.239, -11.765], [2.478, 4.319, -10.473], [4.968, 5.736, -10.397], [2.487, 1.467, -10.396], [4.944, 2.902, -10.337], [2.495, 7.169, -10.324], [1.693, 2.917, -9.153], [4.061, 4.372, -9.118], [1.614, 5.666, -9.13], [1.762, 0.127, -9.051], [4.007, 1.478, -9.037], [4.239, 7.035, -9.0], [0.021, 0.023, -8.276], [2.429, 4.292, -7.911], [4.907, 5.836, -7.547], [2.533, 1.358, -7.579], [0.77, 1.333, -6.828], [0.79, 7.333, -6.796], [0.864, 4.354, -6.793], [3.509, 8.591, -6.778], [3.197, 2.966, -6.734], [3.217, 5.608, -6.71], [-0.008, 2.858, -5.932], [2.482, 7.208, -5.897], [4.981, -0.004, -5.351], [2.505, 4.316, -5.176], [1.734, 8.515, -4.535], [4.224, 1.566, -4.538], [1.503, 2.87, -4.52], [4.248, 4.181, -4.502], [1.721, 5.889, -4.507], [4.009, 7.181, -4.528], [2.492, 1.439, -3.657], [0.0, 5.755, -3.657], [0.0, 2.878, -3.064], [2.492, 7.194, -3.064], [0.757, 4.445, -2.24], [3.249, 2.75, -2.24], [0.979, 1.439, -2.24], [3.249, 0.128, -2.24], [0.757, 7.066, -2.24], [3.471, 5.755, -2.24], [2.492, 4.316, -1.417], [0.0, 0.0, -1.417], [2.492, 1.439, -0.823], [0.0, 5.755, -0.823], [4.228, 1.311, 0.0], [1.736, 3.006, 0.0], [4.005, 4.316, 0.0], [1.736, 5.627, 0.0], [4.228, 7.322, 0.0], [1.513, 8.633, 0.0], [0.0, 2.878, 0.823], [2.492, 7.194, 0.823], [2.492, 4.316, 1.417], [4.984, 8.633, 1.417], [3.249, 5.884, 2.24], [0.757, 4.188, 2.24], [3.471, 2.878, 2.24], [0.757, 1.567, 2.24], [3.249, 8.505, 2.24], [0.979, 7.194, 2.24], [0.0, 5.755, 3.064], [2.492, 1.439, 3.064], [0.0, 2.878, 3.657], [2.492, 7.194, 3.657], [1.731, 2.748, 4.514], [4.232, 4.439, 4.523], [1.515, 5.763, 4.515], [4.221, 7.062, 4.51], [1.744, 0.124, 4.514], [4.011, 1.445, 4.519], [2.489, 4.32, 5.302], [4.987, 8.627, 5.29], [-0.003, 5.76, 5.896], [2.499, 1.434, 5.89], [0.749, 7.322, 6.751], [0.772, 1.311, 6.757], [0.995, 4.332, 6.764], [3.235, 3.01, 6.766], [3.478, 0.002, 6.77], [3.261, 5.632, 6.777], [4.986, 2.89, 7.444], [2.478, 7.194, 7.524], [0.015, 8.627, 8.135], [2.515, 4.336, 8.18], [1.744, 8.505, 8.977], [4.227, 1.571, 8.981], [4.276, 4.246, 9.009], [1.738, 5.872, 9.026], [1.577, 2.855, 9.045], [4.075, 7.202, 9.059], [2.515, 1.395, 9.812], [0.044, 5.812, 9.988], [4.976, 2.901, 10.193], [2.612, 7.178, 10.322], [3.078, 0.213, 11.257], [3.418, 5.727, 11.324], [1.003, 7.054, 11.336], [3.322, 2.821, 11.356], [0.7, 4.316, 11.385], [0.78, 1.572, 11.408], [1.59, 0.045, 12.647], [4.074, 1.44, 12.652], [4.061, 4.353, 12.654], [1.66, 2.907, 12.663], [1.659, 5.721, 12.67], [4.908, 8.591, 14.046], [2.479, 7.202, 14.054], [4.929, 5.797, 14.056], [0.795, 7.199, 14.08], [3.268, 8.635, 14.084], [4.938, 2.886, 14.109], [3.285, 5.772, 14.112], [0.766, 1.434, 14.117], [0.779, 4.332, 14.124], [3.278, 2.884, 14.135], [2.433, 1.443, 14.139], [2.448, 4.327, 14.169], [1.606, 8.634, 15.638], [4.109, 7.201, 15.647], [4.104, 1.439, 15.643], [1.612, 5.766, 15.646], [4.11, 4.323, 15.652], [1.607, 2.881, 15.654], [4.936, 2.882, 17.164], [2.443, 1.444, 17.161], [4.937, 5.761, 17.156], [2.444, 4.322, 17.164], [4.936, 8.64, 17.154], [2.443, 7.201, 17.152], [3.275, 2.882, 17.162], [0.782, 1.443, 17.162], [3.274, 5.761, 17.156], [0.784, 4.323, 17.166], [3.272, 8.64, 17.152], [0.783, 7.201, 17.156], [4.105, 4.32, 18.686], [1.613, 2.882, 18.69], [4.105, 7.201, 18.679], [1.613, 5.76, 18.686], [4.105, 1.445, 18.687], [1.613, 8.64, 18.685], [4.937, 2.884, 20.22], [2.446, 1.446, 20.218], [4.935, 5.761, 20.205], [2.445, 4.322, 20.216], [4.937, 8.641, 20.207], [2.444, 7.202, 20.203], [3.276, 2.884, 20.217], [0.783, 1.446, 20.218], [3.276, 5.761, 20.205], [0.782, 4.322, 20.216], [3.276, 8.642, 20.207], [0.783, 7.202, 20.205]]}, "structure_relaxed_in_r2scan": {"lattice_angstrom": [[4.984, 0.0, 0.0], [0.0, 8.633, 0.0], [1.632, 2.868, 35.153]], "species": ["V", "V", "V", "V", "V", "V", "B", "B", "B", "B", "B", "B", "B", "B", "B", "B", "B", "B", "V", "V", "V", "V", "V", "O", "O", "O", "O", "O", "O", "Ga", "Ga", "Ga", "Ga", "O", "O", "O", "O", "O", "O", "Ga", "Ga", "Ga", "Ga", "O", "O", "O", "O", "O", "O", "Ga", "Ga", "Ga", "Ga", "O", "O", "O", "O", "O", "O", "Ga", "Ga", "Ga", "Ga", "O", "O", "O", "O", "O", "O", "Ga", "Ga", "Ga", "Ga", "O", "O", "O", "O", "O", "O", "Ga", "Ga", "Ga", "Ga", "O", "O", "O", "O", "O", "O", "Ga", "Ga", "Ga", "Ga", "O", "O", "O", "O", "O", "O", "Ga", "Ga", "Ga", "Ga", "O", "O", "O", "O", "O", "O", "Ga", "Ga", "Ga", "Ga", "O", "O", "O", "O", "O", "O", "V", "V", "V", "V", "V", "B", "B", "B", "B", "B", "B", "B", "B", "B", "B", "B", "B", "V", "V", "V", "V", "V", "V", "B", "B", "B", "B", "B", "B", "B", "B", "B", "B", "B", "B", "V", "V", "V", "V", "V", "V", "B", "B", "B", "B", "B", "B", "B", "B", "B", "B", "B", "B"], "cartesian_positions_angstrom": [[2.469, 4.33, -13.375], [4.969, 2.884, -13.392], [4.97, 5.773, -13.379], [2.478, 1.448, -13.373], [2.477, 7.213, -13.376], [4.978, 0.012, -13.351], [3.305, 2.883, -11.888], [4.128, 4.327, -11.843], [0.804, 4.324, -11.891], [3.301, 5.783, -11.88], [1.629, 2.875, -11.852], [1.634, 5.785, -11.843], [4.142, 1.449, -11.792], [4.14, 7.214, -11.788], [1.662, 0.012, -11.788], [3.345, 0.01, -11.766], [0.796, 1.414, -11.769], [0.806, 7.248, -11.763], [2.451, 4.326, -10.464], [4.963, 5.755, -10.394], [2.478, 1.47, -10.396], [4.961, 2.911, -10.31], [2.482, 7.187, -10.312], [1.7, 2.918, -9.102], [4.068, 4.402, -9.048], [1.579, 5.666, -9.065], [1.749, 0.14, -9.006], [3.996, 1.48, -8.98], [4.24, 7.05, -8.966], [0.01, 0.024, -8.279], [2.45, 4.298, -7.91], [4.934, 5.812, -7.592], [2.529, 1.365, -7.599], [0.778, 1.328, -6.772], [0.779, 7.314, -6.744], [0.9, 4.352, -6.726], [3.496, 8.61, -6.727], [3.199, 2.969, -6.69], [3.244, 5.606, -6.674], [-0.009, 2.855, -5.932], [2.488, 7.205, -5.908], [4.987, -0.008, -5.361], [2.497, 4.316, -5.201], [1.731, 8.507, -4.49], [4.232, 1.564, -4.497], [1.504, 2.878, -4.474], [4.234, 4.178, -4.462], [1.732, 5.884, -4.462], [4.006, 7.19, -4.484], [2.492, 1.439, -3.657], [0.0, 5.755, -3.657], [0.0, 2.878, -3.064], [2.492, 7.194, -3.064], [0.757, 4.445, -2.24], [3.249, 2.75, -2.24], [0.979, 1.439, -2.24], [3.249, 0.128, -2.24], [0.757, 7.066, -2.24], [3.471, 5.755, -2.24], [2.492, 4.316, -1.417], [0.0, 0.0, -1.417], [2.492, 1.439, -0.823], [0.0, 5.755, -0.823], [4.228, 1.311, 0.0], [1.736, 3.006, 0.0], [4.005, 4.316, 0.0], [1.736, 5.627, 0.0], [4.228, 7.322, 0.0], [1.513, 8.633, 0.0], [0.0, 2.878, 0.823], [2.492, 7.194, 0.823], [2.492, 4.316, 1.417], [4.984, 8.633, 1.417], [3.249, 5.884, 2.24], [0.757, 4.188, 2.24], [3.471, 2.878, 2.24], [0.757, 1.567, 2.24], [3.249, 8.505, 2.24], [0.979, 7.194, 2.24], [0.0, 5.755, 3.064], [2.492, 1.439, 3.064], [0.0, 2.878, 3.657], [2.492, 7.194, 3.657], [1.737, 2.751, 4.477], [4.226, 4.446, 4.483], [1.513, 5.758, 4.479], [4.228, 7.066, 4.477], [1.737, 0.129, 4.479], [4.006, 1.438, 4.481], [2.49, 4.321, 5.313], [4.986, 8.63, 5.306], [-0.004, 5.762, 5.907], [2.498, 1.436, 5.901], [0.754, 7.33, 6.715], [0.757, 1.318, 6.708], [0.99, 4.324, 6.713], [3.244, 3.015, 6.717], [3.476, -0.006, 6.726], [3.249, 5.636, 6.73], [4.987, 2.892, 7.475], [2.478, 7.196, 7.546], [0.009, 8.636, 8.154], [2.508, 4.335, 8.187], [1.742, 8.528, 8.94], [4.205, 1.573, 8.937], [4.269, 4.235, 8.949], [1.73, 5.879, 8.973], [1.543, 2.856, 8.974], [4.059, 7.193, 9.0], [2.49, 1.422, 9.861], [0.043, 5.81, 9.999], [4.948, 2.9, 10.189], [2.626, 7.182, 10.323], [3.088, 0.179, 11.229], [3.443, 5.714, 11.247], [0.997, 7.032, 11.279], [3.293, 2.761, 11.265], [0.683, 4.313, 11.326], [0.8, 1.569, 11.343], [1.596, 0.039, 12.64], [4.083, 1.432, 12.632], [4.073, 4.376, 12.638], [1.63, 2.888, 12.655], [1.655, 5.737, 12.657], [4.915, 8.588, 14.04], [2.479, 7.199, 14.039], [4.934, 5.793, 14.049], [0.8, 7.196, 14.067], [3.272, 8.629, 14.057], [4.934, 2.884, 14.107], [3.286, 5.771, 14.08], [0.766, 1.431, 14.094], [0.779, 4.327, 14.099], [3.273, 2.882, 14.085], [2.436, 1.438, 14.138], [2.448, 4.327, 14.163], [1.611, 8.637, 15.634], [4.117, 7.198, 15.631], [4.109, 1.437, 15.638], [1.62, 5.758, 15.642], [4.113, 4.319, 15.648], [1.61, 2.88, 15.634], [4.94, 2.879, 17.176], [2.446, 1.44, 17.176], [4.942, 5.758, 17.165], [2.447, 4.32, 17.179], [4.941, 8.637, 17.165], [2.446, 7.198, 17.163], [3.279, 2.88, 17.158], [0.786, 1.441, 17.172], [3.28, 5.758, 17.158], [0.787, 4.319, 17.174], [3.279, 8.637, 17.153], [0.787, 7.198, 17.161], [4.109, 4.316, 18.706], [1.618, 2.881, 18.726], [4.109, 7.199, 18.693], [1.617, 5.761, 18.715], [4.108, 1.445, 18.704], [1.616, 8.634, 18.713], [4.938, 2.88, 20.254], [2.449, 1.442, 20.253], [4.937, 5.756, 20.237], [2.45, 4.318, 20.251], [4.938, 8.638, 20.24], [2.447, 7.198, 20.236], [3.28, 2.881, 20.256], [0.787, 1.443, 20.261], [3.278, 5.758, 20.242], [0.787, 4.318, 20.26], [3.277, 8.637, 20.244], [0.786, 7.198, 20.256]]}}], "notes_on_the_results": {"notes": ["in cell 1 the two interfaces together hold much more O than the semiconductor's formula gives, as the search could add and remove atoms; a real contact with less O to draw on could have another barrier", "at electron barriers under 0.27 eV the Fermi level is inside r²SCAN's own conduction band, whose electrons may hold the barrier up", "a negative interface energy may mean that the two crystals gain by reacting, or may come from where a free chemical potential was put in its range. The barrier is that of the arrangements found, and another search could give a different one", "the search could add or remove atoms at the chemical potentials given, as if from a reservoir, and the interface energy includes what that gained; had the two crystals been their only source, with pure elements left over, the same cells would give 2.19 J/m², or less if those elements reacted in turn"]}, "run_times": ["structure search with the learned potential PET-MAD, 2 runs (172 atoms): 641 to 709 s each on 16 vCPUs (AMD EPYC).", "r²SCAN relaxation in our DFT code (172 atoms): 242 s on 16 vCPUs (AMD EPYC).", "r²SCAN single point in our DFT code (172 atoms): 695 s on 16 vCPUs (Intel Xeon)."]}